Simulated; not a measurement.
{"material": "amorphous Al₅₉Si₂₂B₁₉ oxide", "family": "silicate glasses and oxynitrides", "design": {"base": "Al", "second": "B", "second_percent": 19, "third": "Si", "third_percent": 22, "fourth": null, "fourth_percent": 0, "nitrogen": 0}, "nominal_atomic_percent": {"Al": 22.61, "B": 7.28, "O": 61.69, "Si": 8.43}, "method": "One cell of this glass, which learned potentials quenched from the melt and DFT then relaxed. One cell's values scatter about the glass's. Springs kept the hot anions from pairing. So fast a quench leaves more disorder than a real glass has, and the composition may really crystallise or unmix. VASP then calculated the cells in r²SCAN+rVV10 at one k-point, without spin. A cell counts as relaxed if no force is over 0.15 eV/Å. A learned potential proposes how the ions follow a strain or a field, and directions in which it slides are pinned. That can leave one cell's modulus a fifth too high. The moduli are Voigt's averages, an upper bound. Neighbours are counted within 1.32 times the cation's usual distance to its three nearest anions, and their means are over the cations. The mean bond length averages each kind of bond's median. The formation energy is from the elements' crystals and molecules, whose runs had their own cutoff and k-meshes, with no correction. The electrons' responses are plain r²SCAN's. The spectrum is of independent electrons on a finer mesh, with the empty bands raised by HSE06's shift. Tauc's line is fitted where α is 30,000 to 200,000 per cm, and no gap is given where it ends well below the cells' lowest transitions. The index is at 633 nm, from ε∞ in a finite field, with that spectrum's dispersion.", "check_against_measurements": {"summary": "Against measurements on dense films and bulk glasses of oxides and oxynitrides, this method's mean error, and its root-mean-square error in a change, were: density 1% low and 5% (45 cases); Young's modulus 18% low and 21% (29 cases); index 1% high and 3% (34 cases); dielectric constant κ 3% low and 37% (76 cases); Tauc gap 13% low and 23% (31 cases, and 1 with no value). Over amorphous materials of all sorts, they were 1% high and 2% for 50 bond lengths, and 1% high and 13% for 53 coordination numbers. No formation energy or thermal conductivity was compared.", "properties": {"density": {"bar": "met", "least_change_taken_as_resolved": "12%"}, "Young's modulus": {"bar": "missed, with an error in a change of 21% (23% among films), against a bar of 11% and 64% for predicting no change", "least_change_taken_as_resolved": "26%"}, "refractive index": {"bar": "missed, with an error in a change of 4.1% among films, against a bar of 3.5% and 19% for predicting no change", "least_change_taken_as_resolved": "7%"}, "dielectric constant κ": {"bar": "missed, with an error in a change of 37% (45% among films), against a bar of 15% and 90% for predicting no change", "least_change_taken_as_resolved": "57%"}, "Tauc gap": {"bar": "missed, with an error in a change of 23%, against a bar of 9% and 39% for predicting no change", "least_change_taken_as_resolved": "26%"}, "mean bond length": {"bar": "missed, with an error in a change of 2.7% among films, against a bar of 2% and 22% for predicting no change", "least_change_taken_as_resolved": "4%"}, "mean coordination number": {"bar": "missed, with an error in a change of 13% (15% among films), against a bar of 10% and 69% for predicting no change", "least_change_taken_as_resolved": "17%"}}}, "atoms_in_the_cell": {"Al": 23, "B": 7, "O": 63, "Si": 9}, "density_g_per_cm3": 2.732, "youngs_modulus_gpa": 126.017, "mean_coordination": 4.359, "mean_bond_length_angstrom": 1.732, "formation_energy_ev_per_atom": -3.006, "bulk_modulus_gpa": 98.982, "shear_modulus_gpa": 48.927, "failures": [], "structure_from_the_learned_potential": {"cubic_cell_side_angstrom": 10.601, "positions_angstrom": {"Al": [[4.782, 1.239, 9.805], [5.614, 6.389, 1.879], [4.901, 8.01, 6.522], [10.295, 9.103, 1.289], [1.917, 0.112, 0.277], [10.231, 7.807, 8.739], [6.403, 2.615, 6.419], [3.825, 0.974, 2.14], [8.409, 5.73, 10.588], [8.774, 9.801, 3.574], [10.164, 1.787, 0.053], [7.535, 7.722, 8.435], [0.859, 1.082, 6.256], [5.436, 9.401, 3.504], [3.098, 9.84, 5.487], [7.662, 2.706, 9.682], [0.803, 6.726, 0.771], [3.454, 2.05, 6.946], [0.264, 7.201, 4.045], [9.18, 3.078, 7.497], [4.68, 5.08, 6.837], [9.186, 1.675, 4.798], [8.54, 2.694, 2.153]], "B": [[9.86, 4.278, 1.156], [6.371, 5.17, 8.922], [2.126, 4.414, 7.574], [3.478, 8.695, 1.521], [7.474, 7.968, 1.793], [6.354, 9.623, 8.658], [3.292, 7.142, 10.548]], "O": [[3.392, 9.046, 7.109], [6.345, 6.512, 8.885], [5.445, 4.448, 8.263], [4.136, 7.444, 1.1], [5.133, 0.782, 3.414], [8.395, 1.851, 0.496], [1.507, 2.111, 7.583], [1.974, 4.151, 8.906], [1.986, 10.068, 9.167], [5.59, 4.811, 1.109], [7.408, 6.835, 1.015], [7.24, 1.888, 5.034], [8.492, 1.101, 3.098], [2.048, 9.682, 4.136], [8.904, 6.711, 9.118], [5.039, 1.678, 6.581], [3.571, 7.856, 9.412], [5.817, 6.52, 6.05], [1.348, 7.68, 7.973], [9.87, 1.93, 6.424], [2.318, 6.264, 0.115], [5.56, 0.054, 8.87], [1.267, 5.296, 6.987], [9.014, 4.434, 6.383], [10.294, 5.381, 0.443], [0.031, 8.048, 10.433], [2.03, 0.82, 2.219], [8.514, 4.425, 1.412], [3.212, 3.927, 6.817], [7.426, 4.546, 9.632], [7.479, 2.559, 7.843], [9.193, 8.457, 7.391], [8.546, 8.8, 1.956], [3.742, 0.54, 0.397], [10.447, 10.002, 2.853], [1.39, 1.884, 10.322], [1.553, 7.35, 5.26], [6.209, 8.733, 7.516], [9.629, 8.316, 4.708], [2.659, 0.881, 5.892], [0.028, 0.039, 0.405], [5.284, 5.872, 3.527], [8.914, 10.472, 5.309], [7.752, 5.542, 4.375], [10.351, 5.576, 4.257], [0.408, 7.492, 2.292], [4.119, 9.518, 2.346], [5.929, 2.447, 10.498], [9.587, 2.817, 9.201], [6.687, 2.616, 2.488], [7.007, 10.09, 3.782], [3.592, 2.075, 8.807], [10.376, 3.067, 1.456], [2.283, 8.968, 0.982], [0.527, 9.946, 6.547], [4.623, 8.961, 5.017], [7.38, 9.179, 9.431], [9.116, 3.31, 3.933], [4.135, 2.688, 1.859], [5.746, 4.17, 5.615], [3.555, 6.554, 6.852], [6.294, 8.055, 2.509], [0.465, 1.277, 4.435]], "Si": [[6.206, 5.538, 4.773], [2.044, 2.533, 9.048], [5.531, 3.234, 1.367], [9.744, 9.294, 6.058], [2.59, 8.795, 8.508], [6.749, 1.204, 3.61], [1.149, 0.193, 3.427], [9.121, 4.721, 4.787], [1.93, 6.725, 6.643]]}}, "structure_relaxed_by_dft": {"cubic_cell_side_angstrom": 10.595, "positions_angstrom": {"Al": [[4.777, 1.242, 9.796], [5.6, 6.388, 1.88], [4.902, 8.009, 6.52], [10.282, 9.093, 1.284], [1.92, 0.115, 0.282], [10.228, 7.794, 8.731], [6.393, 2.601, 6.415], [3.826, 0.977, 2.141], [8.408, 5.723, 10.586], [8.773, 9.8, 3.567], [10.156, 1.773, 0.048], [7.54, 7.708, 8.421], [0.856, 1.085, 6.253], [5.439, 9.397, 3.499], [3.118, 9.854, 5.482], [7.651, 2.702, 9.676], [0.811, 6.721, 0.769], [3.449, 2.056, 6.943], [0.262, 7.198, 4.033], [9.167, 3.077, 7.496], [4.671, 5.077, 6.84], [9.185, 1.675, 4.794], [8.539, 2.694, 2.154]], "B": [[9.868, 4.273, 1.163], [6.36, 5.167, 8.935], [2.117, 4.418, 7.567], [3.492, 8.701, 1.512], [7.472, 7.96, 1.796], [6.364, 9.615, 8.668], [3.308, 7.135, 10.537]], "O": [[3.391, 9.048, 7.098], [6.346, 6.512, 8.894], [5.424, 4.45, 8.278], [4.154, 7.446, 1.092], [5.128, 0.79, 3.42], [8.385, 1.852, 0.494], [1.506, 2.102, 7.586], [1.96, 4.153, 8.9], [1.992, 10.073, 9.167], [5.588, 4.815, 1.102], [7.41, 6.829, 1.014], [7.241, 1.893, 5.033], [8.489, 1.102, 3.094], [2.057, 9.68, 4.141], [8.904, 6.695, 9.113], [5.034, 1.659, 6.586], [3.572, 7.853, 9.397], [5.813, 6.516, 6.043], [1.346, 7.685, 7.963], [9.867, 1.938, 6.42], [2.329, 6.261, 0.123], [5.571, 0.054, 8.885], [1.265, 5.302, 6.973], [8.995, 4.43, 6.379], [10.296, 5.378, 0.446], [0.039, 8.042, 10.422], [2.031, 0.818, 2.215], [8.518, 4.424, 1.423], [3.21, 3.925, 6.815], [7.424, 4.535, 9.638], [7.467, 2.558, 7.839], [9.181, 8.439, 7.386], [8.54, 8.801, 1.953], [3.742, 0.548, 0.399], [10.444, 9.992, 2.849], [1.39, 1.882, 10.326], [1.547, 7.353, 5.246], [6.208, 8.723, 7.518], [9.62, 8.31, 4.704], [2.656, 0.891, 5.884], [0.028, 0.035, 0.406], [5.267, 5.859, 3.525], [8.91, 10.471, 5.304], [7.742, 5.535, 4.363], [10.342, 5.577, 4.258], [0.395, 7.49, 2.284], [4.135, 9.529, 2.335], [5.919, 2.448, 10.496], [9.585, 2.803, 9.191], [6.682, 2.618, 2.478], [7.005, 10.087, 3.782], [3.591, 2.08, 8.806], [10.372, 3.05, 1.453], [2.292, 8.963, 0.974], [0.515, 9.948, 6.558], [4.63, 8.96, 5.014], [7.395, 9.161, 9.435], [9.112, 3.307, 3.928], [4.125, 2.695, 1.868], [5.744, 4.16, 5.623], [3.557, 6.56, 6.846], [6.291, 8.045, 2.52], [0.463, 1.274, 4.433]], "Si": [[6.195, 5.528, 4.77], [2.038, 2.535, 9.051], [5.52, 3.239, 1.364], [9.732, 9.289, 6.058], [2.589, 8.797, 8.499], [6.745, 1.208, 3.607], [1.151, 0.188, 3.425], [9.112, 4.717, 4.782], [1.929, 6.731, 6.631]]}}, "run_times": ["melt and quench on the learned potential PET-MAD-S 1.6 (with VASP's single points, to correct its pressure), 6 runs (99 to 102 atoms): 7,886 to 8,483 s each on 4 vCPUs (AMD EPYC).", "r²SCAN+rVV10 relaxation in VASP, 6 runs (99 to 102 atoms): 279 to 523 s each on 16 vCPUs (AMD EPYC, Intel Xeon).", "r²SCAN response to a field in VASP, 4 runs (99 to 102 atoms): 421 to 1,590 s each on 16 vCPUs (AMD EPYC, Intel Xeon).", "r²SCAN+rVV10 force constants in VASP, 4 runs (99 to 102 atoms): 313 to 866 s each on 16 vCPUs (AMD EPYC, Intel Xeon).", "r²SCAN+rVV10 elastic constants in VASP, 6 runs (99 to 102 atoms): 486 to 1,091 s each on 16 vCPUs (AMD EPYC, Intel Xeon).", "HSE06 levels in VASP, 4 runs (99 to 102 atoms): 101 to 163 s each on 16 vCPUs (AMD EPYC, Intel Xeon).", "r²SCAN optical spectrum in VASP, 4 runs (99 to 102 atoms): 418 to 602 s each on 16 vCPUs (AMD EPYC, Intel Xeon)."]}